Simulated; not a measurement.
{"step": "Mo(N(CH3)2)* + O* → Mo(CH3NCH2)* + OH*", "face": "Mo(110)", "about": "Part of a network of reactions for the thermal atomic layer deposition of Mo on itself. The slab was cut from the crystal at rev-vdW-DF2's lattice (a = 3.149 Å), and is 6.7 Å thick, with its lowest 50% of atoms held. In rev-vdW-DF2's tests of this slab with Cl, CO and an adatom, a finer k-mesh than the energies' moved an energy of adsorption by up to 0.03 eV (1.5%), a wider cell (where the site was the same) by 0.02 eV (0.8%), and more held layers by 0.02 eV (0.9%), where the percentages are of those energies' mean size. ", "method": "Plane-wave PAW DFT in our DFT code. rev-vdW-DF2 made the structures and vibrations, from starts that learned potentials proposed, and r²SCAN+rVV10, optB88-vdW and RPBE are single points on those structures. optB88-vdW is close kin to rev-vdW-DF2, so their agreement shows little, and RPBE has no dispersion, so it binds large fragments too weakly. A star marks what is adsorbed. Each fragment is alone in its cell on a clean face, where a film that grows is crowded and rough. Energies are electronic, with no zero-point energy unless they say so. The slab is Mo64, with its lowest 32 atoms held, in a cell of 1.12 nm² by 25 Å, with a dipole correction. Its k-mesh is 2×2 shifted for structures and 3×3 for energies, which are extrapolated from a Gaussian smearing of 0.2 eV. Each energy had a search for lower electronic states. rev-vdW-DF2's also tested for a magnet, and the other methods have spin only where it found one. Wavenumbers are with the slab held still, so by the reduced mass the stretch of a bond to one of its atoms is too low, by up to about half where that atom is much the lighter. Reactants and products are each at their lowest found, and apart, from runs that aren't among those timed here. Atoms count as bonded within 1.22 times the sum of their covalent radii plus 0.1 Å, and hollows of different stacking aren't told apart.", "search": "The learned potential PET-MAD began 18 scans and 40 guesses with the bonds half made, and refined the lowest, which it also tried at 24 other places. Another learned potential climbed from 32 copies of the lowest tops. DFT tried 2 of the lowest paths, and a lower one may exist. Moves between sites and conformers are taken to be faster than the step. One calculator jumped between all these structures, which is the likely cause of any warning on its trajectory's energy.", "known_errors": ["Against 15 barriers of small molecules on Ru, Rh, Ir and NiAl, derived from measurements (three are those of functionals that match molecular beams, one of them RPBE), the mean absolute error was 0.41 eV (46% of the mean size) in rev-vdW-DF2, 0.50 (55%) in r²SCAN+rVV10, 0.35 (39%) in optB88-vdW and 0.16 (18%) in RPBE. On average rev-vdW-DF2 put the 7 from the gas 0.56 eV (77%) too low, the 5 splittings on the surface 0.29 eV (31%) too low and the 3 recombinations 0.28 eV (22%) too high. In rev-vdW-DF2, 29 differences between them of over 0.2 eV (0.87 on average) were 58% off, and 86% had the right sign. So rev-vdW-DF2 missed our pass mark (0.2 eV and 25%, with differences under 50% off and 85% right in sign). RPBE met it. Trends between faces are barely tested. No measured case had a halogen, a precursor or a large ligand, or was on Mo or a silicide.", "In all 26 whole reactions that were checked against tabulated enthalpies (of metal halides, carbonyls and RuO₄), all four methods put the way from the gaseous precursor to the film too far uphill, by a mean 1.6 to 1.9 eV a molecule (47% to 57% of the mean size). Their spread doesn't show this error, and how it's shared among the steps is unknown.", "A random 162 steps were searched again on PET-MAD alone, about three times as hard and from another seed. In rev-vdW-DF2 its top was over 0.1 eV lower (about 14% of a typical barrier) in 24, and that much higher in 11. Only 10 of the lower ones were converged saddles that lead to the products, and those were at most 0.5 eV lower.", "As a test of the program alone, VASP made r²SCAN+rVV10 single points on the same structures for 1099 steps of smaller fragments without spin. Its barriers differed from our DFT code's by a mean 0.004 eV (0.6% of their mean size), and by at most 0.03."], "outcome": "The top is a saddle that was converged on DFT's forces, with a negative curvature along its mode. DFT relaxations from its two sides gave the structures before and after it. Those could stop at 0.05 eV/Å, so either may be a shelf and no true minimum.", "top_above_the_reactants_eV": {"rev-vdW-DF2": 1.48, "r²SCAN+rVV10": 1.49, "optB88-vdW": 1.61, "RPBE": 1.71, "range": "0.23 eV, 15% of their mean size (0.13 eV without RPBE)"}, "reaction_energy_eV": {"rev-vdW-DF2": 0.35, "r²SCAN+rVV10": 0.3, "optB88-vdW": 0.48, "RPBE": 0.56, "range": "0.26 eV, 62% of their mean size (0.18 eV without RPBE)", "signs": "agree"}, "rates": {"about": "By transition-state theory, at kT/h over the highest in free energy of the top and the two sides, with no tunnelling, diffusion or count of equivalent paths. Where two fragments meet, a constant is per site, and is to be multiplied by both coverages. The adsorbate's atoms vibrate harmonically on a rigid slab, with imaginary modes and those under 50 cm⁻¹ raised to that, which understates the entropy of what is loosely bound.", "°C": [200, 300, 400], "forward": {"rev-vdW-DF2_zero_point_change_to_the_top_eV": -0.17, "rev-vdW-DF2_prefactor_over_the_top_at_300_°C_per_s": "1.5e+12", "log10_rate_constant_per_s": {"rev-vdW-DF2": [-1.7, 0.7, 2.5], "r²SCAN+rVV10": [-1.9, 0.6, 2.4], "optB88-vdW": [-3.1, -0.4, 1.5], "RPBE": [-4.2, -1.3, 0.7], "range": [2.5, 2.0, 1.8], "range_without_RPBE": [1.4, 1.1, 1.0]}}, "backward": {"rev-vdW-DF2_zero_point_change_to_the_top_eV": -0.11, "rev-vdW-DF2_prefactor_over_the_top_at_300_°C_per_s": "5.3e+12", "log10_rate_constant_per_s": {"rev-vdW-DF2": [1.9, 3.8, 5.1], "r²SCAN+rVV10": [1.3, 3.3, 4.7], "optB88-vdW": [1.9, 3.8, 5.1], "RPBE": [1.7, 3.7, 5.0], "range": [0.6, 0.5, 0.4], "range_without_RPBE": [0.6, 0.5, 0.4]}}}, "in_rev-vdW-DF2": {"apart": {"Mo(N(CH3)2)*": "Mo to 4 Mo; N to 1 Mo", "O*": "O to 3 Mo", "Mo(CH3NCH2)*": "Mo to 4 Mo; C to 3 Mo; H to 1 Mo; N to 1 Mo", "OH*": "O to 3 Mo"}, "along_the_path": {"before": {"eV_against_the_top_on_the_structures_mesh": -1.48, "parting_C2–H5_Å": 1.11, "forming_H5–O11_Å": 2.79, "bonded": "Mo to 4 Mo; N to 1 Mo; O to 3 Mo"}, "top": {"eV_against_the_top_on_the_structures_mesh": 0.0, "parting_C2–H5_Å": 1.49, "forming_H5–O11_Å": 1.23, "bonded": "Mo to 4 Mo; C to 2 Mo; H to 1 Mo (×2); N to 1 Mo; O to 3 Mo"}, "after": {"eV_against_the_top_on_the_structures_mesh": -0.97, "parting_C2–H5_Å": 3.24, "forming_H5–O11_Å": 0.98, "bonded": "Mo to 4 Mo; C to 3 Mo; H to 1 Mo; N to 1 Mo; O to 3 Mo"}}, "at_the_top": {"bonds_to_the_slab_Å": {"Mo1–Mo(s)": [2.37, 2.45, 2.65, 3.21], "C2–Mo(s)": [2.53, 2.64], "H4–Mo(s)": [2.08], "H5–Mo(s)": [1.97], "N6–Mo(s)": [2.18], "O11–Mo(s)": [2.09, 2.1, 2.25]}, "own_bonds_Å": {"C2–H4": 1.14, "Mo1–N6": 2.18, "C2–N6": 1.47, "N6–C7": 1.47, "H5–O11": 1.23}, "bader_charge_e": -1.35, "bader_charges_e": {"Mo1": 0.21, "C2": -0.05, "N6": -1.08, "C7": 0.3, "O11": -1.12}, "work_function_eV": {"clean": 4.84, "with_it": 4.09}, "d_band_centre_of_the_bonded_atoms_when_clean_eV": -0.21, "largest_move_of_a_slab_atom_Å": 0.13, "wavenumbers_cm-1": "1355i 93 113 133 158 216 226 244 272 307 332 383 421 482 528 642 873 944 1046 1078 1099 1159 1183 1381 1405 1417 1431 1588 2479 2801 2846 2910 3005", "structure_Å": "Mo1 0.00 0.00 1.85; C2 -1.13 3.01 2.18; H3 -1.25 3.43 3.20; H4 0.00 3.11 2.04; H5 -1.80 4.30 1.84; N6 -1.46 1.58 2.18; C7 -2.52 1.27 3.16; H8 -3.45 1.83 2.92; H9 -2.20 1.55 4.18; H10 -2.76 0.20 3.13; O11 -2.08 5.42 1.42; Mo(s) -0.67 -1.53 0.06; Mo(s) -1.67 1.05 0.08; Mo(s) 2.13 -1.55 0.03; Mo(s) 1.17 0.99 0.04; Mo(s) -2.48 3.62 0.12; Mo(s) 0.32 3.52 0.02; Mo(s) -3.46 6.21 0.07; Mo(s) -0.65 6.18 0.09"}}, "run_times": ["a search for a fragment's poses with the learned potential PET-MAD (74 atoms): 136 s on 16 vCPUs (AMD EPYC).", "a search for a step's saddles with the learned potential PET-MAD (75 atoms): 1,145 s on 16 vCPUs (AMD EPYC).", "rev-vdW-DF2 search for a saddle and its ends in our DFT code, with the learned potential PET-MAD choosing the steps (75 atoms): 576 s on 16 vCPUs (AMD EPYC).", "rev-vdW-DF2 relaxation of a slab in our DFT code (64 atoms): 29 s on 16 vCPUs (AMD EPYC).", "rev-vdW-DF2 single point on a slab in our DFT code, with a search for lower electronic states, 3 runs (64 to 75 atoms): 20 to 281 s each on 16 vCPUs (AMD EPYC).", "r²SCAN+rVV10 single point on a slab in our DFT code, with a search for lower electronic states, 2 runs (64 to 75 atoms): 138 to 166 s each on 16 vCPUs (AMD EPYC).", "optB88-vdW single point on a slab in our DFT code, with a search for lower electronic states, 2 runs (64 to 75 atoms): 41 to 51 s each on 16 vCPUs (AMD EPYC).", "RPBE single point on a slab in our DFT code, with a search for lower electronic states, 2 runs (64 to 75 atoms): 45 to 63 s each on 16 vCPUs (AMD EPYC).", "searches for saddles and their ends with a learned potential, and not DFT (75 atoms): 15 s on one shared H100.", "rev-vdW-DF2 force constants of an adsorbate by finite differences in our DFT code, 2 runs (75 atoms): 413 to 536 s each on 16 vCPUs (AMD EPYC)."]}